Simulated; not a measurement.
{"formula": "LiNbO3", "space_group": "R3c", "property": "vacancy", "of": {"defect": "O vacancy", "charge": 0}, "method": {"name": "r²SCAN supercell, relaxed in a fixed cell", "program": "dft", "known_error": "In 25 pure metals the vacancy's energy was 0.3 eV from the measured one on average and up to 1.1 eV off, and O's in twelve oxides 0.8 eV and up to 1.9; no alloy or metallic compound was checked, and of magnetic compounds only two oxides, whose O vacancies were 0.3 and 0.9 eV too high."}, "notes": ["It is in a supercell of 80 atoms that repeats every 10.3 Å.", "In the compound the chemical potential of O is at most its element's, and wherever it is lower, the vacancy costs less by as much.", "Only the neutral defect was calculated, though in a crystal with a gap a charged one may cost less.", "The remaining notes are on the crystal's structure and ground state.", "In a wide-gap oxide of Ti, V, Nb, Ta, Mo or W, the gap in r²SCAN is typically 0 to 15% below the measured edge of absorption, by our tests."], "structure": {"cell": {"a": 5.138, "c": 13.885}, "sites": [["Li", "6a", 0, 0, 0], ["Nb", "6a", 0, 0, 0.218], ["O", "18b", 0.0448, 0.3436, 0.281]], "relaxed_in": "r²SCAN", "starting_structure": "a measured one from the Crystallography Open Database"}, "values": {"formation_energy_with_its_atom_put_in_its_element_eV": 6.36, "the_same_with_no_atom_moved_eV": 6.63, "element_as": "O₂ molecules", "change_of_net_moment_muB": 0.0}, "ground_state": {"method": "r²SCAN", "program": "dft", "energy_above_hull_meV_per_atom": 0, "magnetic_order": "none"}, "notes_on_the_results": {"notes": ["Relaxing moves the nearest atoms: 2 Nb by 0.02 to 0.19 Å outwards; 2 Li by 0.02 to 0.16 Å outwards.", "The crystal's gap in r²SCAN is 4.00 eV, and the vacancy leaves 2.0 electrons in it, about 3.4 eV above the valence band.", "A learned potential (PET-OMat) gave DFT its first guess, and found no other low minimum by pushing the atoms around this vacancy."]}, "run_times": {"this_property": ["The learned potential PET-OMat, relaxations of a supercell with a vacancy (79 atoms, 1 defect position): 53 s on 16 vCPUs (Intel Xeon).", "r²SCAN relaxation in a fixed cell, 2 runs (2×2×2 k-mesh): 2.3 min (80 atoms, 4 steps) and 5.7 min (79 atoms, 11 steps) on 16 vCPUs (AMD EPYC).", "r²SCAN single point, 4 runs (79 atoms): from 40 s (2×2×2 k-mesh) to 3.6 min (2×2×2 k-mesh, spin-polarised) on 16 vCPUs, summing to 7.2 min.", "r²SCAN single point, 2 runs (10 atoms): 2 s (4×4×4 k-mesh) and 3 s (200 k-points) on 4 vCPUs (AMD EPYC).", "Together these used 4.3 vCPU-hours.", "Its runs, timed or not, include those on the perfect crystal, but not any shared ones behind its element's energy."]}}